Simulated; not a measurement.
{"formula": "ScCuAuIn", "space_group": "F-43m", "property": "orbital make-up of the electronic states", "method": {"name": "r²SCAN, with Löwdin's projections of the states", "program": "our DFT code", "known_error": "In our tests on 61 crystals, our DFT code and VASP agreed within 0.05 eV on a centre and 1 point on a share nine times in ten, but another choice of orbitals often changes a share by 10 to 60% of itself, and typically moves a centre by 0.1 eV, or by 0.3 for an early metal's d and 0.7 for a metal's p."}, "notes": ["Our DFT code projects the states on free atoms' orbitals, made orthogonal by Löwdin's method, and our own script averages over energy, so counts and shares are approximate.", "A shell's centre is the mean energy of the middle 80% of its filled states, over all its element's atoms, and its marks are the means around their 10% and 90% points. Its count includes its share of the bonds, so a formally empty shell has one too.", "Energies are from the Fermi level, and states are counted down to −12 eV, or −17 for Sc 3d, In 5s and In 5p. A shell may have gaps between its marks, so its centre is a mean and needn't be a level. Weight in a distant band can pull a mark far out, and the centre too.", "Densities of states are of both spins, and are converged to about 5%, except beside narrow peaks and in dips. Those at the Fermi level are averaged over about 0.1 eV, so beside a steep edge they take in its tail.", "The rest of the states lies in shells that aren't named, such as most elements' outer s, or in no orbital, as between the atoms. Most metals' empty p shells aren't projected on, so their neighbours' counts and shares take in part of that weight.", "The d shell of Sc is wide enough to take in part of the neighbours' states, so its weight in the filled states and at the Fermi level can be too high.", "These states are calculated without spin–orbit coupling, which would split Au 5d and In 5p."], "structure": {"cell": {"a": 6.568}, "sites": [["Sc", "4a", 0, 0, 0], ["Cu", "4c", 0.25, 0.25, 0.25], ["Au", "4d", 0.75, 0.75, 0.75], ["In", "4b", 0.5, 0.5, 0.5]], "relaxed_in": "r²SCAN", "starting_structure": "a calculated one from the Open Quantum Materials Database"}, "values": {"filled_shells": {"Sc 3d": {"electrons_per_atom": 2.0, "centre_eV": -2.26, "lower_mark_eV": -6.0, "upper_mark_eV": -0.2}, "Cu 3d": {"electrons_per_atom": 9.8, "centre_eV": -3.06, "lower_mark_eV": -3.6, "upper_mark_eV": -2.4}, "Au 5d": {"electrons_per_atom": 9.6, "centre_eV": -5.34, "lower_mark_eV": -6.1, "upper_mark_eV": -4.0}, "In 5s": {"electrons_per_atom": 1.3, "centre_eV": -6.42, "lower_mark_eV": -8.6, "upper_mark_eV": -1.9}, "In 5p": {"electrons_per_atom": 2.8, "centre_eV": -3.21, "lower_mark_eV": -6.4, "upper_mark_eV": -0.6}}, "states_at_the_fermi_level_per_eV_per_atom": 0.37, "mean_states_per_eV_per_atom_in_ranges_from_the_fermi_level": {"−1.5 to 0 eV": 0.44, "−0.3 to 0 eV": 0.45, "0 to 0.3 eV": 0.31, "0 to 1.5 eV": 0.31}, "shares_at_the_fermi_level_percent": {"Sc 3d": 52, "In 5p": 21, "Cu 3d": 6, "Au 5d": 5, "In 5s": 2, "the rest": 15}, "states_at_the_fermi_level_per_eV_per_atom_of_its_element": {"Sc 3d": 0.77, "Cu 3d": 0.092, "Au 5d": 0.072, "In 5s": 0.024, "In 5p": 0.31}}, "ground_state": {"method": "r²SCAN", "program": "our DFT code", "energy_above_hull_meV_per_atom": 58, "magnetic_order": "none"}, "notes_on_the_results": {"notes": ["Within 1.5 eV of the Fermi level the density of states, per eV and atom and averaged over about 0.1 eV, is highest (0.49) at −0.30 eV. Within 1.5 eV of the Fermi level it is lowest (0.20) at +0.50 eV."]}, "run_times": {"this_property": ["Our DFT code, r²SCAN single point with density of states (4 atoms, 9×9×9 k-mesh, 17×17×17 k-mesh for the density of states): 22 s on 4 vCPUs (AMD EPYC)."]}}